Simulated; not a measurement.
{"formula": "BaSrTiSe4", "space_group": "P2_1/m", "property": "Seebeck coefficient against doping and temperature", "of": {"carriers": "electrons"}, "method": {"name": "Boltzmann equation at a constant relaxation time, on r²SCAN's bands with spin–orbit coupling and without rVV10", "program": "The DFT code and BoltzTraP2 26.3.1", "known_error": "In our only tests with gaps over 1 eV in r²SCAN, on three oxides and TiCoSb, whose gaps reach 2.2 eV, it fell short of all 14 measured coefficients, typically by a third. Our checks add no k-points between the lines that a note describes, so a value can occasionally be off by several times what they show, above all where many bands cross near an edge, as in a supercell."}, "notes": ["Each mass is that of one parabolic band with as many electrons and the same conductivity or Seebeck coefficient.", "The values without an axis are for grains of all orientations side by side. In so low a symmetry the axes are the conductivity's principal ones, which are found anew at each doping and temperature.", "While one sign of carrier conducts, the coefficient depends on how the relaxation time changes with energy, and not on its length. The second set of values has scattering in proportion to the density of states, which in doped crystals missed measurements by more, nearly always falling short, and sometimes had the wrong sign.", "The highest power factor is sought among the dopings of 10¹⁷ to 10²¹ per cm³ that give the coefficient the carriers' own sign, and leave the Fermi level within 0.5 eV of the gap.", "Doping only moves the Fermi level in the static crystal's bands, which is crude at 10²¹ per cm³. Phonon drag and polarons are left out, and whether the crystal can be so doped or so heated isn't calculated.", "The remaining notes are on the crystal's structure and ground state.", "The gap in r²SCAN+rVV10 is typically 20 to 30% too narrow, by our tests."], "values": {"net_doping_per_cm3": [1e+18, 1e+19, 1e+20, 1e+21], "seebeck_coefficient_microvolt_per_K": {"300 K": [-600, -402, -206, -41], "600 K": [-671, -473, -276, -97], "900 K": [-729, -530, -334, -151]}, "seebeck_coefficient_with_scattering_by_density_of_states_microvolt_per_K": {"300 K": [-573, -375, -182, -15], "600 K": [-638, -439, -242, -50], "900 K": [-684, -486, -288, -93]}, "seebeck_coefficient_by_axis_microvolt_per_K": {"best conducting": {"300 K": [-602, -404, -209, -38], "600 K": [-668, -470, -272, -86], "900 K": [-719, -520, -323, -135]}, "second": {"300 K": [-598, -400, -204, -37], "600 K": [-667, -468, -271, -91], "900 K": [-722, -523, -326, -142]}, "third": {"300 K": [-590, -392, -198, -94], "600 K": [-725, -527, -336, -199], "900 K": [-819, -621, -426, -247]}}, "conductivity_over_relaxation_time_1e18_per_ohm_m_s": {"300 K": [0.018, 0.18, 1.7, 12], "600 K": [0.013, 0.13, 1.3, 9.2], "900 K": [0.0089, 0.089, 0.86, 6.7]}, "conductivity_over_relaxation_time_by_axis_1e18_per_ohm_m_s": {"best conducting": {"300 K": [0.029, 0.29, 2.9, 21], "600 K": [0.022, 0.22, 2.2, 15], "900 K": [0.014, 0.14, 1.4, 10]}, "second": {"300 K": [0.021, 0.21, 2.0, 14], "600 K": [0.015, 0.15, 1.5, 10], "900 K": [0.0099, 0.099, 0.96, 7.2]}, "third": {"300 K": [0.003, 0.029, 0.28, 2.1], "600 K": [0.0025, 0.025, 0.25, 2.4], "900 K": [0.0024, 0.024, 0.24, 2.4]}}, "undoped_seebeck_coefficient_microvolt_per_K": {"900 K": 504}, "undoped_seebeck_coefficient_with_scattering_by_density_of_states_microvolt_per_K": {"900 K": 435}, "undoped_seebeck_coefficient_by_axis_microvolt_per_K": {"best conducting": {"900 K": 749}, "second": {"900 K": -555}, "third": {"900 K": 150}}, "undoped_conductivity_over_relaxation_time_1e18_per_ohm_m_s": {"900 K": 3.9e-05}, "undoped_conductivity_over_relaxation_time_by_axis_1e18_per_ohm_m_s": {"best conducting": {"900 K": 9.1e-05}, "second": {"900 K": 1.8e-05}, "third": {"900 K": 7.8e-06}}, "undoped_carriers_of_each_sign_per_cm3": {"900 K": 1300000000000000.0}, "fermi_level_above_the_conduction_band_bottom_eV": {"300 K": [-0.12, -0.06, 0.0, 0.14], "600 K": [-0.3, -0.18, -0.06, 0.1], "900 K": [-0.51, -0.33, -0.15, 0.05]}, "conductivity_mass_in_electron_masses": {"300 K": [1.6, 1.6, 1.6, 2.3], "600 K": [2.1, 2.1, 2.2, 3.1], "900 K": [3.2, 3.2, 3.3, 4.2]}, "seebeck_mass_in_electron_masses": {"300 K": [2.3, 2.3, 2.2, 1.4], "600 K": [2.0, 2.0, 1.9, 1.7], "900 K": [2.1, 2.1, 2.1, 2.0]}, "highest_power_factor_over_relaxation_time_1e10_W_per_m_K2_s": {"300 K": 7.6, "600 K": 12, "900 K": 16}, "doping_at_that_power_factor_per_cm3": {"300 K": 2e+20, "600 K": 3e+20, "900 K": 6e+20}, "seebeck_coefficient_at_that_power_factor_microvolt_per_K": {"300 K": -169, "600 K": -181, "900 K": -184}, "gap_of_these_bands_eV": 2.04}, "structure": {"cell": {"a": 7.053, "b": 6.983, "c": 8.948, "beta": 108.31}, "sites": [["Ba", "2e", 0.2284, 0.25, 0.4305], ["Sr", "2e", 0.277, 0.25, 0.9502], ["Ti", "2e", 0.7198, 0.25, 0.8067], ["Se", "2e", 0.903, 0.25, 0.0767], ["Se", "2e", 0.9172, 0.25, 0.6339], ["Se", "4f", 0.4911, 0.5086, 0.7485]], "relaxed_in": "r²SCAN+rVV10", "starting_structure": "a calculated one from the Alexandria database"}, "ground_state": {"method": "r²SCAN+rVV10", "program": "dft", "energy_above_hull_meV_per_atom": 19, "magnetic_order": "none"}, "notes_on_the_results": {"notes": ["The bands have a gap of 2.04 eV, against a gap of 2.06 eV without spin–orbit coupling.", "Within 0.3 eV of their bottom, the conduction bands have minima at Γ (one valley), at Γ (one valley, 0.23 eV higher), at the zone-boundary point k = (0, 0, 0.5) (one valley, 0.23 eV higher), at the zone-boundary point k = (0.5, 0, 0) (one valley, 0.24 eV higher) and further off at other points. Here k is in the reciprocal axes of the conventional cell. Valleys with a barrier of under 15 meV between them count as one. Where two bands cross, the interpolation can make the crossing look like a valley.", "The sums count the calculated bands' states within 1.2 eV of the band edges, with BoltzTraP2's limit on the Fermi function's argument (fd._FD_XMAX) set to 60. For the second set, our script finds the mean squared velocity at each energy in bins of 0.005 meV, on up to eight randomly shifted k-meshes.", "BoltzTraP2 interpolated the bands from 634 k-points that symmetry leaves distinct, and misses further points near the edges by about 1 meV. The crystal's lattice planes lie up to 8.5 Å apart, so each k-point near a band edge was put on a line of 12 across the zone, at right angles to those planes. As a check, the sums were repeated with lines of half as many, and with a Fourier series that is smoother from one line to the next, each time with other random shifts. That changes the given tables of Seebeck coefficients and conductivities by 5% or less, with a coefficient's size taken as at least 86 μV/K and at most 500.", "The undoped values hang on the gap, and the coefficient above all on the assumption that electrons and holes have the same relaxation time. At 900 K they hold only for a perfect crystal, since a real one's defects can outnumber so few carriers. At 300 and 600 K so few carriers cross the gap that they aren't given."]}, "run_times": {"this_property": ["r²SCAN single point (14 atoms, 24 k-points): 15 s on 4 vCPUs (AMD EPYC).", "r²SCAN single point (14 atoms, 96 k-points): 12 s on 16 vCPUs (AMD EPYC).", "r²SCAN single point with band energies (14 atoms, 24 k-points, bands at 76 k-points): 18 s on 16 vCPUs (AMD EPYC).", "r²SCAN single point with band energies, 2 runs (14 atoms, 24 k-points): 15 s (bands at 13 k-points) and 20 s (bands at 22 k-points) on 4 vCPUs (AMD EPYC).", "r²SCAN+SOC single point with band energies, 4 runs (14 atoms, 24 k-points): from 29 s (bands at 33 k-points) to 3.2 min (bands at 127 k-points) on 16 vCPUs, summing to 7.8 min.", "r²SCAN+SOC single point with band energies, 2 runs (14 atoms, 24 k-points, bands at 133 k-points): 3.4 to 4.2 min each on 16 vCPUs (Intel Xeon).", "BoltzTraP2, band interpolation and Boltzmann transport, 3 runs (14 atoms, 18 bands): from 15 s to 23 s (both of those: 634 irreducible k-points) on 4 vCPUs (AMD EPYC), summing to 60 s.", "BoltzTraP2, band interpolation and search for valleys (14 atoms, 18 bands, 374 irreducible k-points): 3 s on 4 vCPUs (AMD EPYC).", "Together these used 4.3 vCPU-hours."]}}